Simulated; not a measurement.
{"what": "the N 1s and Ti 2p XPS lines at a defect", "defect": "interstitial H", "place": "1.0 Å from the electrode's outer plane at interface 1", "stack": "amorphous HfO₂ and amorphous SiO₂ between TiN(001) electrodes with 1.7 more O per nm²", "series": ["XPS lines: Interstitial H, in a stack of amorphous HfO₂ and amorphous SiO₂ between TiN(001) electrodes with 1.7 more O per nm², by its depth", "XPS lines: Interstitials at interface 1, in a stack of amorphous HfO₂ and amorphous SiO₂ between TiN(001) electrodes with 1.7 more O per nm², by the element"], "model": "The clean cell has 311 atoms and an area of 116 Å², with sides of 10.8 and 10.8 Å. It repeats the electrode and the oxide with no vacuum, so it's a shorted capacitor with two interfaces, whose outer planes of metal are 23.0 Å apart. The amorphous HfO₂ lies at interface 1 and reaches 12.2 Å from it, and the amorphous SiO₂ at interface 2. The electrode is 5 atomic planes of rock-salt TiN(001). It has r²SCAN's lattice. The oxide has 2 O atoms beyond its formula for each interface. So thin a glass lies partly in layers along the electrodes. The clean stack has fields of its own, which a charged defect feels: its bands fall towards the boundary between the oxides from both sides, by about 1.2 eV through the SiO₂. The learned potential PET-MAD melted the oxide and cooled it over 19 ps to its bulk's density, with springs that kept the electrode whole, the silica fully bonded and the layers from mixing. r²SCAN took the lowest of 3 such stacks, tried 56 local disturbances on it (none of the last round lowered it by over 0.06 eV), and relaxed its atoms and period. It is one model, and a real interface has many structures. A barrier comes from a straight line through the oxide's inner potentials, extended towards the metal, though in a glass they can bend. ", "method": "XPS binding energies by ΔSCF in VASP 6.6.1, with plane waves to 420 eV and PAW potentials, in the meta-GGA r²SCAN, the meta-GGA LAK and the GGA PBEsol, each self-consistent. A binding energy is the total energy with one core electron taken from one atom, less the ground state's, with the atoms held. The valence electrons relax about the hole. The hole is spherical and has no spin, and the other core electrons are frozen, so there are no multiplets, spin–orbit splittings, satellites or widths. The structures were relaxed beforehand in our DFT code's r²SCAN. The runs have the one k-point (¼, ¼, 0), 0.2 eV of Gaussian smearing and no spin. The electron goes to the Fermi level, so the cell stays neutral. The hole's periodic images are removed by this study's own model of a Gaussian charge between grounded plates, with the oxide's calculated optical permittivity. The metal's electrons screen the hole, partly on its own atom, whose gain is counted in the bands within about 1 eV of the Fermi level. Holes are made only in the metal and within about 5.5 Å of it, since in so small a cell a further one and its images can pull the oxide's conduction band down to the Fermi level. The defect has the lowest form that a search found near its site, from starts that were built by rule or proposed by learned potentials. It's named as it was built, and its bonds show what it became. Only a few of the added and near atoms have a hole. Most near ones were picked for a bond to an added atom or for the largest change of their potential in our DFT code, so they aren't typical. The Fermi level sets its charge. Its own images are removed by that model too, with the static permittivity and a charge that is fitted to the far atoms' levels. The PAW files are H, Hf_sv_GW, N, O, Si_GW and Ti_sv. Where mixing didn't settle, a run went on by direct minimisation, and any error from FEXCP is that first try's.", "known_errors": "Against measurements, this study's HSE06 values (r²SCAN's at metals) were off on average by 0.32 eV (28.4%) in 55 shifts of atoms at interfaces or defects (with the right sign in 50 of the 51 of 0.3 eV or more), 0.33 eV (12.1%) in 16 shifts between layers (with the right sign in 16 of the 16 of 0.3 eV or more) and 0.42 eV (42% of a typical shift of 1 eV) in 38 lines counted from another element's or from a metal's Fermi level. Our marks are 25% with nine right signs in ten for each of the first two groups, and 0.5 eV for the third. By those, the first misses. Without GeO₂'s values, whose miss led us to change Ge's PAW file, the first group was 0.29 eV (26.6%) off, and the first misses. 49 more measured values have no calculated one. A measured peak's assignment to a bonding is itself often inferred, and some were measured on another shell, as Ga's and Ge's 3d. As a test of the frozen core, HSE06's shifts between gas molecules were set against all-electron ΔSCF in PySCF: N 1s was, on average over 5 shifts, 0.07 eV (2%) off; Ti 2p was, in one shift, 0.29 eV (7%) too large. The oxide's binding energies include this model's interface dipole, and are probably too high: against 18 measurements, such stacks' barriers for electrons in our DFT code's HSE06 were 0.8 eV off on average (25%) with oxidised interfaces and 1.3 eV (42%) with stoichiometric ones, mostly too low. In r²SCAN, in two stacks on Ru, a 4 × 4 mesh of k-points lowered the metal's line by 0.12 to 0.13 eV, which can be most of a metal atom's shift, and six of the oxide's by up to 0.06 eV (6% of a shift of 1 eV). In four stacks, twice the area moved eight of the oxide's lines by −0.07 to +0.12 eV. It raised most those whose hole draws part of an electron into the oxide, as happens where the barrier is low. ", "notes": ["The clean stack has fields of its own, which a charged defect feels: its bands fall towards the boundary between the oxides from both sides, by about 1.2 eV through the SiO₂. "], "conventions": "A shift is positive where the binding energy is higher, and counts from a layer's mean line in the clean stack: N 1s and Ti 2p from that of the electrode. A mean line is that of the layer's regular inner atoms, with their mean initial state and the mean screening of up to three of them. In the oxide they are those 3 to 5.5 Å from the metal, which screens them more than it would a thick film, and so unevenly that this zero is uncertain by a few tenths of an eV. A shift's initial-state part is that of the core's Kohn–Sham level in the ground state, and its final-state part is the rest, which comes from how the hole is screened. Each binding energy is calculated as a difference from the same line in a gas, and put on an absolute scale by the measured N 1s at 405.56 eV in NH₃ (as given in Huang, J. Chem. Theory Comput., 20, 7990, 2024) and Ti 2p₃/₂ at 465.4 eV in TiCl₄ (as given in Kahk, Faraday Discuss., 236, 364, 2022). A shift uses no measured value. Bader charges are our DFT code's, in r²SCAN, without the hole. Atoms keep their numbers in the clean stack. A depth counts from the plane that divides two layers, which an interface's own atoms can lie on either side of. Added atoms follow the last. A change is an atom's binding energy with the defect, less its own in the clean stack. Places in Å count from the defect's centre, with z across the layers.", "mean_lines_of_the_clean_stack": [{"line": "Ti 2p", "layer": "electrode", "inner_atoms": 13, "of_which_a_hole_counts_in_the_mean": 1, "shift_eV": "the zero", "Ti 2p₃/₂ binding energy from the Fermi level, eV": {"r²SCAN": 455.13, "LAK": 455.0, "PBEsol": 455.57}, "standard_deviation_of_their_initial_state_shifts_in_PBEsol_eV": 0.04}, {"line": "N 1s", "layer": "electrode", "inner_atoms": 13, "of_which_a_hole_counts_in_the_mean": 1, "shift_eV": "the zero", "N 1s binding energy from the Fermi level, eV": {"r²SCAN": 397.18, "LAK": 397.12, "PBEsol": 397.4}, "standard_deviation_of_their_initial_state_shifts_in_PBEsol_eV": 0.04}], "the_same_atoms_in_the_clean_stack": [{"atom": "N114", "place": "in the electrode's outer plane at interface 1", "bonds_angstrom": {"Ti96": 2.052, "Ti125": 2.115, "Ti126": 2.117, "Ti119": 2.117, "Ti118": 2.119}, "bader_charge": -1.7, "N 1s shift, eV": {"r²SCAN": -0.63, "LAK": -0.64, "PBEsol": -0.61}, "parts_of_PBEsol's_shift_eV": {"initial_state": -0.51, "final_state": -0.1}, "N 1s binding energy from the Fermi level, eV": {"r²SCAN": 396.55, "LAK": 396.48, "PBEsol": 396.79}}, {"atom": "Ti96", "place": "2.1 Å into the electrode from the electrode's outer plane at interface 1", "bonds_angstrom": {"N114": 2.052, "N62": 2.075, "N84": 2.111, "N85": 2.112, "N91": 2.127, "N92": 2.131}, "bader_charge": 1.85, "Ti 2p shift, eV": {"r²SCAN": 0.02, "LAK": 0.03, "PBEsol": -0.01}, "parts_of_PBEsol's_shift_eV": {"initial_state": -0.04, "final_state": 0.03}, "Ti 2p₃/₂ binding energy from the Fermi level, eV": {"r²SCAN": 455.15, "LAK": 455.03, "PBEsol": 455.57}}], "with_the_defect": [{"place": "1.0 Å outside the electrode's outer plane at interface 1", "new_bonds_angstrom": {"N114–H312": 1.02}, "atoms_with_a_hole": [{"atom": "N114", "which": "bonded to the added H", "place": "in the electrode's outer plane at interface 1", "bonds_angstrom": {"H312": 1.022, "Ti96": 2.13, "Ti126": 2.215, "Ti119": 2.238, "Ti125": 2.25, "Ti118": 2.292}, "bader_charge": -1.69, "N 1s shift, eV": {"r²SCAN": 0.19, "LAK": 0.26, "PBEsol": 0.07}, "parts_of_PBEsol's_shift_eV": {"initial_state": -0.35, "final_state": 0.42}, "N 1s binding energy from the Fermi level, eV": {"r²SCAN": 397.37, "LAK": 397.38, "PBEsol": 397.47}, "change_eV": {"r²SCAN": 0.82, "LAK": 0.9, "PBEsol": 0.68}, "parts_of_PBEsol's_change_eV": {"initial_state": 0.16, "final_state": 0.52}}, {"atom": "Ti96", "which": "3.1 Å from the defect's centre", "place": "2.1 Å into the electrode from the electrode's outer plane at interface 1", "bonds_angstrom": {"N62": 2.054, "N85": 2.115, "N84": 2.12, "N92": 2.126, "N91": 2.128, "N114": 2.13}, "bader_charge": 1.85, "Ti 2p shift, eV": {"r²SCAN": 0.09, "LAK": 0.09, "PBEsol": 0.1}, "parts_of_PBEsol's_shift_eV": {"initial_state": 0.16, "final_state": -0.06}, "Ti 2p₃/₂ binding energy from the Fermi level, eV": {"r²SCAN": 455.22, "LAK": 455.09, "PBEsol": 455.67}, "change_eV": {"r²SCAN": 0.08, "LAK": 0.06, "PBEsol": 0.1}, "parts_of_PBEsol's_change_eV": {"initial_state": 0.2, "final_state": -0.1}}], "near_atoms_angstrom": {"H312": [0.0, 0.0, 0.0], "N114": [-0.12, -0.01, -1.01], "O308": [0.21, -1.92, 0.99], "O214": [1.95, 0.34, 1.01], "O177": [-0.43, 2.0, 1.04], "Ti118": [2.14, 0.38, -1.04], "Ti125": [0.33, -2.21, -1.06], "Ti119": [-0.47, 2.2, -1.09], "Ti126": [-2.29, -0.41, -1.11], "O206": [-2.49, -0.4, 1.09], "N113": [2.4, -1.69, -0.87], "Hf205": [2.16, -1.67, 1.45], "N108": [1.61, 2.47, -0.93], "Hf174": [1.56, 2.38, 1.25], "Ti96": [-0.07, 0.0, -3.14], "Hf216": [-2.37, 1.69, 1.2], "Hf201": [-1.77, -2.34, 1.21]}, "PBEsol's initial-state changes of the near atoms' lines, with no hole, eV": {"N114 1s": 0.16, "O308 1s": 0.1, "O214 1s": 0.09, "O177 1s": 0.1, "Ti118 2p": -0.03, "Ti125 2p": -0.07, "Ti119 2p": -0.09, "Ti126 2p": -0.09, "O206 1s": 0.07, "N113 1s": -0.01, "Hf205 4f": 0.08, "N108 1s": 0.01, "Hf174 4f": 0.07, "Ti96 2p": 0.2, "Hf216 4f": 0.05, "Hf201 4f": 0.05}}], "agreement_of_the_functionals_on_the_changes": {"margin": 0.1, "all methods": {"on_each_atom's_sign": {"agree": 1, "disagree": 0, "too_close_to_tell": 1}, "on_each_pair's_order": {"agree": 1, "disagree": 0}}, "LAK against r²SCAN": {"on_each_atom's_sign": {"agree": 1, "disagree": 0, "too_close_to_tell": 1}, "on_each_pair's_order": {"agree": 1, "disagree": 0}, "mean_difference": 0.03, "mean_absolute_difference_as_percent_of_the_mean_size": 11.1, "mean_absolute_difference_in_changes_between_atoms_as_percent_of_their_mean_size": 13.5}, "PBEsol against r²SCAN": {"on_each_atom's_sign": {"agree": 1, "disagree": 0, "too_close_to_tell": 1}, "on_each_pair's_order": {"agree": 1, "disagree": 0}, "mean_difference": -0.06, "mean_absolute_difference_as_percent_of_the_mean_size": 17.8, "mean_absolute_difference_in_changes_between_atoms_as_percent_of_their_mean_size": 21.6}}, "median minutes for one hole on 32 CPUs, with each functional starting from the last one's orbitals": {"PBEsol": 23.6, "r²SCAN": 14.7, "LAK": 11.3}, "run_times": ["single points of the ground state in VASP, in PBEsol, then r²SCAN, then LAK, 2 runs (311 to 312 atoms): 2,135 to 4,160 s each on 32 vCPUs (AMD EPYC).", "single points with a core hole in VASP, in PBEsol, then r²SCAN, then LAK, 6 runs (311 to 312 atoms): 1,667 to 4,916 s each on 32 vCPUs (AMD EPYC, Intel Xeon)."]}